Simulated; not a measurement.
{"formula": "CuGa2O4", "space_group": "I4_1/amd", "property": "effective masses", "method": {"name": "r²SCAN without spin–orbit coupling or phonons, as the bare bands' conductivity masses, averaged over each edge's carriers at 300 K", "program": "The DFT code and BoltzTraP2 26.3.1"}, "notes": ["A carrier's mass is the harmonic mean over directions.", "The distance to the next band is the least at one k-point, among the states within 0.1 eV of the edge.", "The masses are averaged over magnetic domains.", "The moments are held in their order, which a real crystal may have lost at 300 K. Another order, even of nearly the same energy, can halve or double a heavy mass.", "The magnetic cell is 4 times as large as the crystal's primitive cell. That folds the bands, so the next band can be the same one, brought from another wavevector.", "The remaining notes are on the crystal's structure and ground state.", "r²SCAN can choose the wrong magnetic order, or give one to a crystal that really has none."], "caution": "Some of these results are doubtful; see the notes after them.", "values": {"electron_mass_mₑ": 3.3, "electron_masses_by_direction_mₑ": {"in the ab plane": 3.4, "along c": 3.1}, "electron_density_of_states_mass_mₑ": 4.4, "effective_density_of_conduction_states_at_300_K_per_cm3": 2.3e+20, "distance_to_the_next_conduction_band_of_its_spin_eV": 0.0, "hole_mass_mₑ": 2.3, "hole_masses_by_direction_mₑ": {"in the ab plane": 1.6, "along c": 28}, "hole_density_of_states_mass_mₑ": 8.7, "effective_density_of_valence_states_at_300_K_per_cm3": 6.5e+20, "distance_to_the_next_valence_band_of_its_spin_eV": 0.0}, "structure": {"origin_choice": 2, "cell": {"a": 6.041, "c": 7.828}, "sites": [["Cu", "4a", 0, 0.75, 0.125], ["Ga", "8d", 0, 0, 0.5], ["O", "16h", 0, 0.0337, 0.2488]], "relaxed_in": "r²SCAN", "starting_structure": "a calculated one from the Alexandria database"}, "ground_state": {"method": "r²SCAN", "program": "dft", "energy_above_hull_meV_per_atom": 73, "magnetic_order": "antiferromagnetic"}, "notes_on_the_results": {"notes": ["The gap of these bands, 0.54 eV, is well under HSE06's, 3.08, but HSE06 can overstate the gaps of such compounds, so either may be the nearer.", "The remaining notes are on the crystal's structure and ground state.", "The crystal's relaxation began in space group Fd-3m with 14 atoms in the primitive cell, and didn't keep that symmetry.", "Another structure of this formula, one from the Materials Project in space group Imma, lies 38 meV per atom below the crystal.", "Without a U, the gap in r²SCAN of a compound with moments on an open d shell can be several times too narrow."], "on_the_method": {"known_error": "We have no test on magnets or on bands as narrow as its electrons', whose masses depend strongly on the functional, and whose real carriers often hop as small polarons."}}, "run_times": {"this_property": ["r²SCAN single point with band energies, 9 runs (56 atoms, 128 k-points, spin-polarised): from 48 s (bands at 1 k-point) to 4.3 min (bands at 160 k-points) on 16 vCPUs (AMD EPYC), summing to 26 min.", "BoltzTraP2, band interpolation and Boltzmann transport (56 atoms, 32 bands, 414 irreducible k-points): 7 s on 4 vCPUs (AMD EPYC).", "Together these used 6.9 vCPU-hours."]}}